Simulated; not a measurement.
{"formula": "Ti2VC2", "space_group": "Cmcm", "property": "Bader charges", "method": {"name": "r²SCAN, with Bader's analysis of the density", "program": "our DFT code", "known_error": "In our tests on over 100 crystals, our DFT code's and VASP's mean charges of an element differed by 0.01 e in the median, and by about 0.3 e at most, in perchlorates, where our DFT code's match a calculation with all the electrons."}, "notes": ["Sites are numbered by element in the order of the structure's list, and are given only where an element's atoms differ by 0.05 e or more.", "A Bader charge is not an oxidation state: in a salt it's usually smaller, and in an alloy it also counts how the atoms share the space.", "Our own script averages the atoms' charges, and gives any maximum of the density on a bond between two like atoms of a non-metal or metalloid to those atoms.", "Electrons between the atoms, as in an electride, count as an atom's unless the density has a maximum there."], "caution": "The crystal's structure or ground state is in some doubt; see the notes after the results.", "structure": {"cell": {"a": 3.014, "b": 9.832, "c": 7.249}, "sites": [["Ti", "8f", 0, 0.3587, 0.0676], ["V", "4c", 0, 0.0855, 0.25], ["C", "4a", 0, 0, 0], ["C", "4c", 0, 0.7268, 0.25]], "relaxed_in": "r²SCAN", "starting_structure": "a calculated one from the Alexandria database"}, "values": {"mean_charges_e": {"Ti": 1.36, "V": 1.27, "C": -1.99}, "charges_of_unlike_sites_e": {"C1": -2.03, "C2": -1.95}, "mean_basin_volumes_Å3": {"Ti": 9.6, "V": 9.2, "C": 12.6}}, "ground_state": {"method": "r²SCAN", "program": "our DFT code", "energy_above_hull_meV_per_atom": 115, "magnetic_order": "antiferromagnetic", "kind_of_order_is_decided_in_this_method": false}, "notes_on_the_results": {"notes": ["The remaining notes are on the crystal's structure and ground state.", "The magnetic order is undecided, since the lowest states are too close to rank with confidence. Only some starts reach its moments, and DFT often gives such a metal moments that the real one lacks, so this one's may not be real."]}, "run_times": {"this_property": ["Our DFT code, r²SCAN single point with Bader charges (20 atoms, 432 k-points, spin-polarised): 38 s on 16 vCPUs (AMD EPYC)."]}}